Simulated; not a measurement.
{"formula": "V5Cr5P6", "space_group": "Amm2", "property": "electric field gradients and quadrupole couplings", "method": {"name": "r²SCAN", "program": "dft", "known_error": "In our tests on 74 crystals, none a known magnet or with a U, 83 quadrupole couplings lay typically 10% from the measured ones, but small ones can be far off, and in four salts with nearly degenerate d orbitals Fe's Mössbauer splittings were mostly 1.6 to 3 times too large."}, "notes": ["The gradients are for atoms at rest. Vzz is the tensor's principal value of largest size. A coupling is the size of eQVzz/h, for the isotope's tabulated quadrupole moment Q (Stone, IAEA, INDC(NDS)-0833, 2021). A site's number counts its element's sites in the structure's order.", "The gradients are those of the magnetic state, whose order, uneven filling of the orbitals or slight distortion can give a site a gradient or an asymmetry that the structure's symmetry forbids. Where it makes a site's atoms differ, the largest is given. An NQR line leaves out the hyperfine field of that order, which would split it.", "The remaining notes are on the crystal's structure and ground state.", "r²SCAN puts the magnetic metals Cr, Fe and Co too low in energy beside many of their compounds, so one that has been made can seem unstable, most of all where that element is among its competing phases.", "r²SCAN can give a metal moments that are too large, or that the real one lacks, and can choose the wrong order."], "caution": "Some of these results are doubtful; see the notes after them.", "structure": {"cell": {"a": 4.796, "b": 11.786, "c": 6.801}, "sites": [["V", "2a", 0, 0, 0], ["V", "4d", 0, 0.127, 0.3831], ["V", "4e", 0.5, 0.1266, 0.1309], ["Cr", "2b", 0.5, 0, 0.511], ["Cr", "8f", 0.2509, 0.1662, 0.7546], ["P", "2a", 0, 0, 0.6445], ["P", "2b", 0.5, 0, 0.8678], ["P", "4d", 0, 0.1947, 0.0605], ["P", "4e", 0.5, 0.1947, 0.4512]], "relaxed_in": "r²SCAN", "starting_structure": "a calculated one from the Alexandria database"}, "values": {"sites": {"V1": {"Vzz_1e21_V_per_m2": 3.77, "asymmetry": 0.83, "Vzz_axis": "along a", "isotope": "51V", "quadrupole_coupling_size_MHz": 4.74, "highest_NQR_line_MHz": 0.94}, "V2": {"Vzz_1e21_V_per_m2": 3.84, "asymmetry": 0.82, "Vzz_axis": "along a", "isotope": "51V", "quadrupole_coupling_size_MHz": 4.83, "highest_NQR_line_MHz": 0.96}, "V3": {"Vzz_1e21_V_per_m2": -3.57, "asymmetry": 0.96, "Vzz_axis": "towards a neighbouring P", "isotope": "51V", "quadrupole_coupling_size_MHz": 4.49, "highest_NQR_line_MHz": 0.867}, "Cr1": {"Vzz_1e21_V_per_m2": 1.65, "asymmetry": 0.8, "isotope": "53Cr", "quadrupole_coupling_size_MHz": 5.99, "highest_NQR_line_MHz": 3.3}, "Cr2": {"Vzz_1e21_V_per_m2": -0.88, "asymmetry": 0.89, "isotope": "53Cr", "quadrupole_coupling_size_MHz": 3.18, "highest_NQR_line_MHz": 1.78}, "P1": {"Vzz_1e21_V_per_m2": 5.24, "asymmetry": 0.09}, "P2": {"Vzz_1e21_V_per_m2": 3.93, "asymmetry": 0.11}, "P3": {"Vzz_1e21_V_per_m2": 4.46, "asymmetry": 0.08}, "P4": {"Vzz_1e21_V_per_m2": 4.2, "asymmetry": 0.27}}}, "ground_state": {"method": "r²SCAN", "program": "dft", "energy_above_hull_meV_per_atom": 94, "magnetic_order": "ferromagnetic", "kind_of_order_is_decided_in_this_method": false}, "notes_on_the_results": {"notes": ["By Löwdin's projections, V1's d orbitals hold 4.13 electrons, and dxy + dx²−y² − (dxz + dyz)/2 − dz² is +0.17, with z along the axis of Vzz; V2's d orbitals hold 4.12 electrons, and dxy + dx²−y² − (dxz + dyz)/2 − dz² is +0.17, with z along the axis of Vzz; V3's d orbitals hold 4.11 electrons, and dxy + dx²−y² − (dxz + dyz)/2 − dz² is −0.16, with z along the axis of Vzz. These counts move charge from anions to cations, so they compare only between sites with like neighbours, and to about 0.03 electron. A positive imbalance makes Vzz more positive, but uneven p orbitals, which aren't counted, often outweigh it.", "At Cr1, Cr2, P1, P2, P3 and P4, a coarser mesh of k-points may change the gradient by up to a quarter, or by 0.04 × 10²¹ V/m² where it is small.", "Where the asymmetry is near 1, Vzz's sign and axis say little.", "The remaining notes are on the crystal's structure and ground state.", "The magnetic order is undecided, since the lowest states are too close to rank with confidence."]}, "run_times": {"this_property": ["r²SCAN single point with electric field gradients, 2 runs (16 atoms, spin-polarised): 60 s (480 k-points) and 2.1 min (960 k-points) on 16 vCPUs (AMD EPYC).", "r²SCAN single point (16 atoms, 480 k-points, spin-polarised): 67 s on 16 vCPUs (AMD EPYC).", "Together these used 67 vCPU-minutes."]}}